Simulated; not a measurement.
{"property": "how strain changes a point defect's energies", "host": "C11b MoSi2", "formula": "MoSi2", "defect": "Ni on a site of Mo", "symbol": "Ni_Mo", "method": "Plane-wave PAW DFT, in a supercell of 108 sites with 6×6×4 k-points, Methfessel–Paxton smearing of 0.2 eV and the defect's own symmetry, at 0 K and without vibrations, dispersion or spin–orbit coupling. It started on that site and was rattled and relaxed, and no other site was searched. PBEsol relaxed the atoms to 0.005 eV/Å without strain, and to 0.01 at each strain of the series. r²SCAN and RPBE each moved the atoms again, without strain. Each method has its own lattice and elastic constants, and its cutoff's middle is 390 eV in PBEsol, 570 eV in r²SCAN and 390 eV in RPBE. Each relaxed cell was searched for lower electronic states of that symmetry. A strained one starts from the unstrained structure and magnetic order, so another form may come lower under strain. Dipoles come from the stress less the perfect supercell's, averaged over the defect's own symmetry.", "known_error": "On about 4×4×4 k-points the main method (PBEsol, or RPBE in Fe, Co and Ni) missed 63 measured volumes of solutes and vacancies in elemental metals by just over 25% of their mean size on average, with every clear sign right, which narrowly fails a mark that was set beforehand. It was worst in iron and for both vacancies that were checked, whose contractions came out about twice the measured ones. No compound was checked. The series' departures from straight lines depend on the k-mesh, and are unsure.", "definitions": "Strain and stress are positive in tension. The conventional cell's a lies along x and its b in the plane of x and y, and tensors are listed as xx, yy, zz, yz, xz and xy. The elastic dipole is minus the formation energy's slope in the strain, with the atoms' chemical potentials fixed. The relaxation volume is that energy's slope in the pressure, where 1 Å³ is 6.24 meV/GPa. It's the crystal's change of volume at a fixed number of sites. An atom's listed neighbours are only its nearest, and may leave out bonds that are over about a tenth longer. Under biaxial strain the crystal is a film on the named plane with a free face, and under uniaxial stress a bar along the named direction with free sides, both by linear elasticity.", "notes": ["In this host the slopes under biaxial strain or uniaxial stress may depend on the k-mesh. In three of eight repeats on a finer k-mesh in non-cubic metals, a single defect's slope under biaxial strain or uniaxial stress moved by 12 to 17%, while its volume held."], "host_crystal": {"space_group": "I4/mmm", "a_b_c_Å": {"PBEsol": [3.19, 3.19, 7.82], "r²SCAN": [3.202, 3.202, 7.818], "RPBE": [3.231, 3.231, 7.904]}, "volume_per_atom_Å3": {"PBEsol": 13.27, "r²SCAN": 13.36, "RPBE": 13.75}, "bulk_modulus_GPa": {"PBEsol": 219, "r²SCAN": 218, "RPBE": 198}, "elastic_constants_in_PBEsol_GPa": {"C11": 416, "C12": 121, "C13": 95, "C33": 523, "C44": 206, "C66": 201}}, "structure_in_PBEsol": {"point_group_within_0.04_Å": "4/mmm", "in_words": "One Ni has 10 Si at 2.57 to 2.63 Å, and lies on a site of Mo, which in the perfect crystal has 10 neighbours at a mean 2.60 Å.", "nearest_atoms_Å": ["Ni 0.00 0.00 0.00", "Si 1.58 -1.58 -1.27", "Si 1.58 -1.58 1.27", "Si -1.58 1.58 -1.27", "Si -1.58 1.58 1.27", "Si -1.58 -1.58 -1.27", "Si -1.58 -1.58 1.27", "Si 1.58 1.58 -1.27", "Si 1.58 1.58 1.27", "Si 0.00 0.00 2.63", "Si 0.00 0.00 -2.63"]}, "Bader_charges_and_volumes_in_PBEsol": "Ni -0.25 e and 12.0 Å³; the perfect host's Mo +0.04 e and 14.7 Å³; the perfect host's Si -0.02 e and 12.6 Å³", "elastic_dipole_eV": {"PBEsol": [-2.4, -2.4, -4.6, 0.0, 0.0, 0.0], "r²SCAN": [-2.7, -2.7, -5.2, 0.0, 0.0, 0.0], "RPBE": [-1.7, -1.7, -3.6, 0.0, 0.0, 0.0]}, "relaxation_volume_Å3": {"PBEsol": -2.2, "r²SCAN": -2.5, "RPBE": -1.8}, "slopes_of_the_formation_energy": {"meV_per_%_of_biaxial_strain": {"(0 0 1)": {"PBEsol": 32, "r²SCAN": 37, "RPBE": 22}}, "meV_per_%_of_strain_under_uniaxial_stress": {"[1 0 0]": {"PBEsol": 12, "r²SCAN": 14, "RPBE": 8}}}, "agreement_of_the_methods": "Each of the defect's volumes and slopes has 3 methods. Of the 3 that aren't close to zero, they agree on every sign, and their range is a median 41% of the largest size.", "series_in_PBEsol": {"hydrostatic_pressure": {"volume_change_%": [-1.5, 0.0, 1.5], "pressure_GPa": [3.39, 0.0, -3.16], "defect": {"change_in_formation_energy_meV": [-49, 0, 42], "mean_distance_from_Ni_to_its_10_nearest_Si_Å": [2.568, 2.583, 2.597]}}, "biaxial_strain_on_(0 0 1)": {"strain_%": [-2.0, -1.0, 0.0, 1.0, 2.0], "stress_GPa": [-10.84, -5.22, 0.0, 4.82, 9.27], "volume_change_per_unit_strain": 1.64, "defect": {"change_in_formation_energy_meV": [-115, -45, 0, 20, 14], "mean_distance_from_Ni_to_its_10_nearest_Si_Å": [2.556, 2.569, 2.583, 2.596, 2.611]}}, "uniaxial_stress_along_[1 0 0]": {"strain_%": [-1.0, 0.0, 1.0], "stress_GPa": [-3.78, 0.0, 3.65], "volume_change_per_unit_strain": 0.61, "defect": {"change_in_formation_energy_meV": [-19, 0, 5], "mean_distance_from_Ni_to_its_10_nearest_Si_Å": [2.578, 2.583, 2.588]}}}, "run_times": ["PBEsol relaxation, in the DFT code (108 atoms): 42 s on 32 vCPUs (Intel Xeon).", "PBEsol relaxation and search for lower states of the perfect supercell, in the DFT code (108 atoms): 67 s on 32 vCPUs (AMD EPYC).", "PBEsol relaxation and search for lower states, in the DFT code (108 atoms): 158 s on 32 vCPUs (Intel Xeon).", "PBEsol relaxations and searches for lower states under strain of the perfect supercell, in the DFT code, 3 runs (108 atoms): 133 to 243 s each on 32 vCPUs (AMD EPYC).", "PBEsol relaxations and searches for lower states under strain, in the DFT code, 3 runs (108 atoms): 207 to 534 s each on 32 vCPUs (AMD EPYC, Intel Xeon).", "r²SCAN relaxation and search for lower states of the perfect supercell, in the DFT code (108 atoms): 177 s on 32 vCPUs (AMD EPYC).", "r²SCAN relaxation and search for lower states, in the DFT code (108 atoms): 557 s on 32 vCPUs (Intel Xeon).", "RPBE relaxation and search for lower states of the perfect supercell, in the DFT code (108 atoms): 75 s on 32 vCPUs (AMD EPYC).", "RPBE relaxation and search for lower states, in the DFT code (108 atoms): 115 s on 32 vCPUs (AMD EPYC)."]}